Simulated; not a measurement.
{"formula": "Ba2VN3", "space_group": "Cmce", "property": "band gap", "method": {"name": "HSE06, without phonons or spin–orbit coupling, but for the values that name the coupling", "program": "dft", "known_error": "In our tests on 150 semiconductors to which it gave 1 to 4 eV, HSE06 missed the measured gap by 0.3 eV on average, and was up to about 1 eV too narrow in ionic ones."}, "values": {"band_gap_eV": 2.4, "gap_type": "direct", "valence_top_at": "Γ", "conduction_bottom_at": "Γ", "least_direct_gap_eV": 2.4, "band_gap_with_spin_orbit_eV": 2.4}, "structure": {"cell": {"a": 5.885, "b": 11.576, "c": 12.998}, "sites": [["Ba", "8f", 0, 0.0557, 0.1457], ["Ba", "8f", 0, 0.1411, 0.5775], ["V", "8f", 0, 0.245, 0.3321], ["N", "8e", 0.25, 0.277, 0.25], ["N", "8f", 0, 0.0962, 0.3658], ["N", "8f", 0, 0.1666, 0.9426]], "relaxed_in": "r²SCAN", "starting_structure": "a calculated one from the Materials Project"}, "ground_state": {"method": "r²SCAN", "program": "dft", "energy_above_hull_meV_per_atom": 0, "band_gap_eV": 1.78, "magnetic_order": "none"}, "notes_on_the_results": {"notes": ["Spin–orbit coupling doesn't change the gap in r²SCAN on this structure, and so is taken not to change HSE06's."]}, "run_times": {"this_property": ["HSE06 single point with band energies (24 atoms, 24 k-points, bands at 1 k-point): 3.4 min on 16 vCPUs (AMD EPYC).", "r²SCAN+SOC single point with band energies (24 atoms, 24 k-points, with a search for the band edges over many further k-points): 5.4 min on 16 vCPUs (AMD EPYC).", "Together these used 2.3 vCPU-hours.", "Of these, the runs added for a study of the band edges with spin–orbit coupling (methods run: r²SCAN+SOC) used 86 vCPU-minutes.", "A calculation may also rest on runs that weren't added for it."]}}